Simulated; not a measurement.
{"material": "amorphous Al₄₆Si₄₃Y₆Sr₅ oxide", "family": "silicate, aluminate and oxynitride glasses", "design": {"Al": 46, "Mg": 0, "Sr": 5, "La": 0, "Y": 6, "Sc": 0, "Ta": 0, "Ti": 0, "nitrogen": 0}, "nominal_atomic_percent": {"Al": 17.1, "Si": 15.98, "Y": 2.23, "Sr": 1.86, "O": 62.83}, "method": "A learned potential (a NEP fitted to r²SCAN) cooled 16 melts of about 400 atoms from 3642 K at 7 K/ps in LAMMPS. Anions were kept from pairing in the melts, and any percentage of N in the name is of the anions. The densities and neighbours are the potential's, at 300 K, over the 16 that stayed amorphous. The mean coordination counts the anions around a cation, which lie within 2.4 Å of Al, 2.1 Å of Si, 3.3 Å of Sr and 3 Å of Y. The neighbours are counted in the same way. The rest are means over small cells, which the potential quenched faster. r²SCAN in the DFT code relaxed the atoms without spin, in a cell whose volume the potential had set, and HSE06 was run on the result. A gap lies between a cell's highest filled and lowest empty levels at Γ, so tail and defect states count. The formation energy is from the elements' crystals and O₂ and N₂ molecules, with no correction. The quench is many orders of magnitude faster than any real melt's, and the glass has no hydrogen or pores, so a deposited film may be denser or lighter. This composition may crystallise or unmix when it is really melted.", "check_against_measurements": {"summary": "This method's density was compared with 56 measurements on bulk silicate, aluminate and oxynitride glasses, of which 23 were new after the potential's last refit. It was 4% low on average and 11% low at worst, in the only glass with Ta, and a change between two glasses was off by 3.7% (root mean square). Only one glass had Ti, and every one with nitrogen also had Mg, Sr, Sc, Y or La. The number density is the same quantity over the known mean mass, so it has the same errors. No deposited film was compared, and nor was any gap, formation energy or coordination number.", "properties": {"density": {"bar": "met", "least_change_taken_as_resolved": "8%"}, "number density": {"bar": "met", "least_change_taken_as_resolved": "8%"}}}, "density_g_per_cm3": {"mean": 2.795, "standard_error": 0.014}, "atoms_per_nm3": {"mean": 73.933, "standard_error": 0.341}, "mean_coordination": {"mean": 4.437, "standard_error": 0.009}, "formation_energy_ev_per_atom": {"mean": -3.075, "standard_error": 0.008}, "r2scan_gap_ev": {"mean": 4.186, "standard_error": 0.128}, "hse06_gap_ev": {"mean": 5.274, "standard_error": 0.13}, "each_glass_density_g_per_cm3": [2.725, 2.819, 2.781, 2.794, 2.904, 2.822, 2.815, 2.759, 2.713, 2.783, 2.891, 2.708, 2.809, 2.79, 2.827, 2.782], "neighbours": {"Al": {"O": {"number": 4.237, "distance_angstrom": 1.802}}, "Si": {"O": {"number": 4.006, "distance_angstrom": 1.632}}, "Sr": {"O": {"number": 7.429, "distance_angstrom": 2.738}}, "Y": {"O": {"number": 6.566, "distance_angstrom": 2.395}}}, "small_cells": {"asked": 6, "relaxed": 6, "with_hse06": 6, "whose_relaxation_ended_early": 0, "with_crystalline_order": 0}, "run_times": ["a learned potential's quench at 7 K/ps in LAMMPS, 4 melts to a run, 4 runs (398 to 403 atoms): 3,331 to 3,599 s each on 4 vCPUs (AMD EPYC).", "a learned potential's quench of 6 small cells in LAMMPS (81 atoms): 350 s on 4 vCPUs (AMD EPYC).", "r²SCAN relaxation, 6 runs (78 to 83 atoms): 27 to 98 s each on 16 vCPUs (Intel Xeon).", "r²SCAN single point, 6 runs (78 to 83 atoms): 8 to 26 s each on 16 vCPUs (Intel Xeon).", "HSE06 single point, 6 runs (78 to 83 atoms): 15 to 53 s each on 16 vCPUs (AMD EPYC, Intel Xeon)."]}